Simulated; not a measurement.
{"formula": "Au4InGaBi2", "space_group": "P2/m", "property": "Bader charges", "method": {"name": "r²SCAN, with Bader's analysis of the density", "program": "our DFT code", "known_error": "In our tests on over 100 crystals, our DFT code's and VASP's mean charges of an element differed by 0.01 e in the median, and by about 0.3 e at most, in perchlorates, where our DFT code's match a calculation with all the electrons."}, "notes": ["Sites are numbered by element in the order of the structure's list, and are given only where an element's atoms differ by 0.05 e or more.", "A Bader charge is not an oxidation state: in a salt it's usually smaller, and in an alloy it also counts how the atoms share the space.", "Our own script averages the atoms' charges, and gives any maximum of the density on a bond between two like atoms of a non-metal or metalloid to those atoms.", "Electrons between the atoms, as in an electride, count as an atom's unless the density has a maximum there.", "The values leave out spin–orbit coupling."], "values": {"mean_charges_e": {"Au": -0.66, "In": 0.76, "Ga": 0.64, "Bi": 0.61}, "charges_of_unlike_sites_e": {"Bi1": 0.58, "Bi2": 0.65}, "mean_basin_volumes_Å3": {"Au": 24.8, "In": 18.3, "Ga": 14.4, "Bi": 25.4}}, "structure": {"cell": {"a": 6.377, "b": 4.216, "c": 7.338, "beta": 112.26}, "sites": [["Au", "2m", 0.1998, 0, 0.7208], ["Au", "2n", 0.2116, 0.5, 0.2505], ["In", "1a", 0, 0, 0], ["Ga", "1f", 0, 0.5, 0.5], ["Bi", "1e", 0.5, 0.5, 0], ["Bi", "1g", 0.5, 0, 0.5]], "relaxed_in": "r²SCAN", "starting_structure": "a calculated one from the Alexandria database"}, "ground_state": {"method": "r²SCAN", "program": "our DFT code", "energy_above_hull_meV_per_atom": 77, "magnetic_order": "none"}, "run_times": {"this_property": ["Our DFT code, r²SCAN single point with Bader charges (8 atoms, 490 k-points): 16 s on 16 vCPUs (AMD EPYC)."]}}